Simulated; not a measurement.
{"series": "Loss of X from Zr(NEt2)X3 as a radical, in the gas", "what_changes": "the ligand X", "about": "These values are gathered from the members' own records, and the series may have further members that aren't given here. A pair of members is compared in the methods that have both. The methods disagree on it if two put it in opposite orders, each by more than any stated margin, and it's otherwise too close to tell if one is within that margin. Signs are counted likewise. A percentage is null where the mean size is within the margin. Agreement between methods doesn't show that they're right.", "quantities": [{"quantity": "the reaction's enthalpy at 298 K, in kJ/mol", "methods_and_checks": ["Single points, in Gaussian bases, on PBE0-D3(BJ) structures, with shared vibrational and spin–orbit terms. CCSD(T) is in a triple-zeta basis, with MP2's correction to quadruple zeta. A member may never have been made. The check that follows covers only the members that are marked as within it. On 30 measured transition metals' bond enthalpies (nearly all to F, Cl or methyl, and none of them to Zr or Hf), ωB97M-V is off by a mean of 18 kJ/mol (4.8%), and passes the marks that were set beforehand."], "members": [{"member": "ZrCl3(NEt2) (X = Cl)", "ωB97M-V": 489.3, "PBE0-D3(BJ)": 485.4, "r²SCAN-D4": 490.6, "ωB97M(2)": 488.8, "CCSD(T)": 484.2}, {"member": "Zr(NMe2)3(NEt2) (X = NMe2, dimethylamido)", "ωB97M-V": 373.2, "PBE0-D3(BJ)": 356.3, "r²SCAN-D4": 344.8, "ωB97M(2)": 375.3}, {"member": "Zr(NEt2)(OMe)3 (X = OMe, methoxo)", "ωB97M-V": 466.4, "PBE0-D3(BJ)": 447.1, "r²SCAN-D4": 442.8, "ωB97M(2)": 468.9, "CCSD(T)": 472.6}], "agreement": {"margin": 4.0, "all methods": {"on_each_member's_sign": {"agree": 3, "disagree": 0}, "on_each_pair's_order": {"agree": 3, "disagree": 0}}, "PBE0-D3(BJ) against ωB97M-V": {"on_each_member's_sign": {"agree": 3, "disagree": 0}, "on_each_pair's_order": {"agree": 3, "disagree": 0}, "mean_difference": -13.4, "mean_absolute_difference_as_percent_of_the_mean_size": 3.0, "mean_absolute_difference_in_changes_between_members_as_percent_of_their_mean_size": 13.3}, "r²SCAN-D4 against ωB97M-V": {"on_each_member's_sign": {"agree": 3, "disagree": 0}, "on_each_pair's_order": {"agree": 3, "disagree": 0}, "mean_difference": -16.9, "mean_absolute_difference_as_percent_of_the_mean_size": 4.0, "mean_absolute_difference_in_changes_between_members_as_percent_of_their_mean_size": 25.6}, "ωB97M(2) against ωB97M-V": {"on_each_member's_sign": {"agree": 3, "disagree": 0}, "on_each_pair's_order": {"agree": 3, "disagree": 0}, "mean_difference": 1.37, "mean_absolute_difference_as_percent_of_the_mean_size": 0.4, "mean_absolute_difference_in_changes_between_members_as_percent_of_their_mean_size": 2.6}, "CCSD(T) against ωB97M-V": {"on_each_member's_sign": {"agree": 2, "disagree": 0}, "on_each_pair's_order": {"agree": 1, "disagree": 0}, "mean_difference": 0.55, "mean_absolute_difference_as_percent_of_the_mean_size": 1.2, "mean_absolute_difference_in_changes_between_members_as_percent_of_their_mean_size": 49.3}}}, {"quantity": "the length of the bond that breaks, in Å", "methods_and_checks": ["Relaxed in PBE0-D3(BJ), in the DFT code. On 33 measured gas-phase bond lengths, PBE0-D3(BJ) is off by a mean of 0.009 Å (0.5%), and passes the marks that were set beforehand."], "members": [{"member": "ZrCl3(NEt2) (X = Cl)", "PBE0-D3(BJ)": 2.358}, {"member": "Zr(NMe2)3(NEt2) (X = NMe2, dimethylamido)", "PBE0-D3(BJ)": 2.058}, {"member": "Zr(NEt2)(OMe)3 (X = OMe, methoxo)", "PBE0-D3(BJ)": 1.934}]}]}